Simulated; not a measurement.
{"property": "capture of carriers at a defect's level", "host": "diamond", "formula": "C", "space_group": "Fd-3m", "defect": "As on a site of C next to N on a site of C", "symbol": "As_C–N_C", "level": "(+2/+1)", "series": ["Capture at the levels of As_C–N_C in diamond", "Capture at the (+2/+1) level of As_C in diamond, alone and with a neighbouring defect", "Capture at the (+2/+1) level of N_C in diamond, alone and with a neighbouring defect"], "method": "Every value is calculated by DFT, and not measured, in our plane-wave PAW DFT code. Each is under its method's name: the screened hybrid HSE06; DD-r²SCAN, which is r²SCAN with a share of 1/ε∞ = 0.173 of unscreened exact exchange; the middle-range hybrid HISS; or plain r²SCAN, whose gap is too narrow. The cell has 216 sites, on r²SCAN's lattice, with a shifted 2×2×2 k-mesh and smooth cutoffs centred on 480 eV (HSE06 and HISS) and 510 eV (DD-r²SCAN and r²SCAN). Each charge's start came from a search of many sites, shapes and spins in r²SCAN and HSE06, on an earlier build. HSE06 relaxed those starts. To find two states that a downhill path joins, one charge's structure is then given the other charge and relaxed. Each method relaxed both states at those spins, and followed each along the line through the minima, with closed shells kept unpolarised. Lower electronic states were searched for at both minima's structures, and not at the other points. The points take a looser SCF tolerance than the default, which moved a test's energy by under 0.2 meV. Where the carrier leaves its orbital on the defect, the difference of the two curves is extended as a straight line. Levels have Kumagai and Oba's correction (Phys. Rev. B 89, 195205), and count from that method's own band edges. Cross-sections follow Alkauskas, Yan and Van de Walle (Phys. Rev. B 90, 075202), on each method's anharmonic curves. All take HSE06's electron–phonon coupling with the bands within 26 meV of the edge, uncorrected for the cell's charge, and a point charge's Sommerfeld factor at HSE06's harmonic mean mass. That analysis is by our own code. There is no spin–orbit coupling, dispersion term, vibrational entropy or narrowing of the gap by vibrations.", "lab_check": {"result": "This kind missed most of the marks that were set before it was compared with measurements. Only its levels passed. The figures are HSE06's, mostly for Si, Ge and GaN, and no gate oxide or silicon nitride was checked.", "levels": "Passed in HSE06 and DD-r²SCAN, and missed in the other two. 55 of 57 were found, and missed by 0.13 eV on average (10% of the gap), and by up to 0.67. DD-r²SCAN's missed by 0.13, HISS's by 0.18 and r²SCAN's by 0.28. Differences within a host missed by 0.14 eV, which is 90% of their mean size, though those over 0.2 eV had the right sign in 93% of pairs. The only three in oxides (Ga₂O₃ and ZnO) were all about 0.4 eV too shallow (34 to 71% of their depth). HSE06's gaps of GaN and AlN are 8% too narrow, and the other hybrids' 5 to 16% too wide. Oxides' gaps may be further off.", "relaxation_energies": "Missed. 20 were too large by 0.17 eV on average (53% of the measured mean), as an offset and not a factor, and the other hybrids' were larger still. In GaN about 0.07 eV of that comes from how the measured ones are defined. Changes within a host were good to 28%, and those over 0.1 eV had the right sign in 96% of pairs. Ten phonon energies were 37% too low, largely as they leave out the ions beyond the cell.", "light": "Missed. All 16 energies were too low, by 0.45 eV on average (17%; DD-r²SCAN's missed by 12% and HISS's by 11%) and by up to 1.3 in ZnO, though changes over 0.2 eV within a host all had the right sign. Ten widths in GaN were within 11% on average, but their order was unreliable.", "cross_sections": "Missed badly. 30 of 44 got a value. The 16 that release under three times their relaxation energy were off by a median factor of 10, and by up to 10⁵. The other 14 were off by a median factor of about 6,000, and by up to 10¹⁰ or more, nearly all too low, as were all 7 at attractive centres.", "barriers": "Missed. The cross-sections' own had a value for only 11, which missed by 0.02 eV on average, or as much as their size. Of the 16 classical barriers on the curves, 8 were under 0.1 eV, and the rest were 0.12 to 2.3 eV. So a high barrier or a small cross-section here doesn't show that the real capture is slow."}, "known_error": "A random sample, of 69 levels of 25 defects, was repeated in HSE06 in a cell about twice as large, at one k-point. In gaps over 2 eV the levels moved by 0.3% of the gap on average, the relaxation energies by 1.5% of their mean and the barriers by 5% of theirs. In narrower gaps those were 1.3%, 7% and 27%, the last mostly in a few cases. Cross-sections typically moved under twofold, but at worst by over 10⁵ (in Ge). By the later, fuller set of those repeats, about one in nine distances between the minima, and one in seven Huang–Rhys factors, moved by 10% or more. Searching 26 crossings in all coordinates changed their barriers by about 20% of their mean, and lowered 5 by over 0.1 eV. In a small cell, VASP's HSE06 repeated 172 sums of the two relaxation energies to 0.3% of their mean in the wider gaps, and to 0.5% in the narrower. In one more it ended in another electronic state, and was 55% higher. A barrier that rests on an extended curve is rough. Searching 61 defects again, with three times the random moves, found a lower state at 7 of their 183 stable charges (4%).", "definitions": "Q is the mass-weighted distance along the straight line from the higher charge's minimum (x = 0) to the lower's (x = 1). A charge's relaxation energy is its energy at the other's structure above its own minimum. Its phonon energy is from the cell's curvature along Q about that minimum, and its Huang–Rhys factor counts the phonons in its relaxation. A barrier on the curves is the least classical energy at which the two states meet, with the carrier at its band's edge. Tunnelling or a crossing off the line can make a real activation energy far lower, and a repulsive centre's field adds to it. Marcus's is (released − λ)²/4λ, for the mean relaxation energy λ, where the two are within twofold. A capture is inverted if it releases more than the final charge's relaxation energy. Light's energies are vertical ones, between the level and that band's edge. They're given where they lie in the gap and both charges keep the carrier on the defect, and don't show that it glows. A width is at half height, for a Gaussian. It takes one vibration along the line for all those in the cell, and so is narrower than they would give wherever soft and stiff ones both take part. A cross-section is for direct capture by many phonons alone, into one final structure, and is the coefficient over √(3kT/m), with the density-of-states mass. It leaves out capture through excited or hydrogen-like states, other vibrations, Auger capture and light, so a real one can be far larger. The carrier is taken to be in its band, though many oxides trap holes by themselves. A host's atom between the sites, with an empty site beside it, has sometimes just swung aside by about 1 Å, with its bonds whole. A small v is a vacancy.", "notes_with_values_in_HSE06_unless_they_name_another_method": ["Some of these results are doubtful; see the notes after them."], "band_gap_eV": {"HSE06": 5.3, "DD-r²SCAN": 5.59, "HISS": 6.02, "r²SCAN": 4.36}, "level_above_valence_band_eV": {"HSE06": 2.32, "DD-r²SCAN": 2.29, "HISS": 2.58, "r²SCAN": 1.7}, "distance_between_the_minima_u½Å": {"HSE06": 1.65, "DD-r²SCAN": 1.64, "HISS": 1.68, "r²SCAN": 1.61}, "longest_move_of_an_atom_Å": {"HSE06": 0.28, "DD-r²SCAN": 0.28, "HISS": 0.29, "r²SCAN": 0.27}, "states": [{"charge": 2, "net_spin_μB": 0, "structure_in_HSE06": "One As lies on a 4-fold site of C, with 3 C at 1.76 Å and 1 N at 1.77 Å. One N lies on a 4-fold site of C, with 3 C at 1.54 Å and 1 As at 1.77 Å. Those two atoms are 1.77 Å apart.", "relaxation_energy_eV": {"HSE06": 1.41, "DD-r²SCAN": 1.39, "HISS": 1.55, "r²SCAN": 1.27}, "phonon_energy_meV": {"HSE06": 94, "DD-r²SCAN": 93, "HISS": 98, "r²SCAN": 90}, "Huang_Rhys_factor": {"HSE06": 15.0, "DD-r²SCAN": 15.0, "HISS": 16.0, "r²SCAN": 14.0}}, {"charge": 1, "net_spin_μB": 1, "structure_in_HSE06": "One As lies on a 4-fold site of C, with 1 N at 1.70 Å and 3 C at 1.77 Å. One N lies 0.33 Å from a 4-fold site of C, with 2 C at 1.44 Å and 1 As at 1.70 Å. Those two atoms are 1.70 Å apart.", "relaxation_energy_eV": {"HSE06": 0.97, "DD-r²SCAN": 1.14, "HISS": 1.31, "r²SCAN": 0.93}, "phonon_energy_meV": {"HSE06": 79, "DD-r²SCAN": 81, "HISS": 82, "r²SCAN": 79}, "Huang_Rhys_factor": {"HSE06": 12.0, "DD-r²SCAN": 14.0, "HISS": 16.0, "r²SCAN": 12.0}}], "electron_capture": {"reaction": "As_C–N_C(+2) + e⁻ → As_C–N_C(+1)", "centre": "attractive", "energy_released_eV": {"HSE06": 2.98, "DD-r²SCAN": 3.3, "HISS": 3.44, "r²SCAN": 2.66}, "barrier_rests_on_an_extended_curve_in": "HSE06, DD-r²SCAN, HISS and r²SCAN", "barrier_on_the_curves_eV": {"HSE06": "0.4 to 1.2, by where the extension begins", "DD-r²SCAN": "0.5 to 1.8, by where the extension begins", "HISS": "0.3 to 1.7, by where the extension begins", "r²SCAN": "0.3 to over 2.5, by where the extension begins"}, "Marcus's_barrier_eV": {"HSE06": 0.67, "DD-r²SCAN": 0.81, "HISS": 0.7, "r²SCAN": 0.56}, "emitted_light_eV": {"HSE06": 2.01, "DD-r²SCAN": 2.16, "HISS": 2.12, "r²SCAN": 1.73}, "absorbed_light_that_frees_the_carrier_eV": {"HSE06": 4.39, "DD-r²SCAN": 4.69, "HISS": 4.99, "r²SCAN": 3.92}, "no_cross_section": "The curves give none."}, "hole_capture": {"reaction": "As_C–N_C(+1) + h⁺ → As_C–N_C(+2)", "centre": "repulsive", "energy_released_eV": {"HSE06": 2.32, "DD-r²SCAN": 2.29, "HISS": 2.58, "r²SCAN": 1.7}, "Marcus's_barrier_eV": {"HSE06": 0.27, "DD-r²SCAN": 0.21, "HISS": 0.23, "r²SCAN": 0.08}, "emitted_light_eV": {"HSE06": 0.9, "DD-r²SCAN": 0.9, "HISS": 1.03, "r²SCAN": 0.43}, "its_width_at_0_K_eV": {"HSE06": 0.51, "DD-r²SCAN": 0.5, "HISS": 0.52}, "absorbed_light_that_frees_the_carrier_eV": {"HSE06": 3.28, "DD-r²SCAN": 3.43, "HISS": 3.9, "r²SCAN": 2.63}, "direct_multiphonon_cross_section_at_300_K_cm²": {"HSE06": 2.7e-21, "DD-r²SCAN": 3e-21, "HISS": 3.3e-22, "r²SCAN": 3.3e-19}, "its_range_among_the_hybrids_in_decades": 1.0, "in_HSE06": {"coupling_eV_per_u½Å": 0.12, "coupling_taken_at": "As_C–N_C(+1)", "Sommerfeld_factor_at_300_K": 0.00097, "coefficient_at_300_K_cm³_per_s": 4e-14, "cross_section_cm²": {"150 K": 2.3e-22, "450 K": 1.3e-20}, "its_activation_energy_near_300_K_eV": 0.1}}, "agreement_between_methods": {"the_level_lies": {"in the gap's lower half": "HSE06, DD-r²SCAN, HISS and r²SCAN"}, "the_electron's_capture_is": {"inverted": "HSE06, DD-r²SCAN, HISS and r²SCAN"}, "the_hole's_capture_is": {"inverted": "HSE06, DD-r²SCAN, HISS and r²SCAN"}, "range_of_λ_among_the_hybrids_as_percent_of_its_mean": 19}, "atoms_in_HSE06": {"orbital_that_takes_the_carrier": "By Löwdin's projections at x = 0.5 and one k-point, which can make like atoms differ, it has 46% on C3 (mostly p) and 23% on N1 (mostly p), and 5% on the half of the atoms that is furthest from the defect.", "bonds_and_near_distances_that_change_most_Å_from_+2_to_+1": ["C3–N1 1.537 → 2.050", "C1–N1 1.537 → 1.439", "C2–N1 1.537 → 1.439", "C8–C3 1.555 → 1.484", "C7–C3 1.555 → 1.484", "As1–N1 1.773 → 1.704"], "columns": "atom | place at x = 0, in Å from the defect's middle | move to x = 1, in Å | moments at x = 0 and 1, in μB", "nearest_atoms": ["As1 | -0.51 0.51 -0.51 | 0.04 -0.04 0.04 | 0.00 0.02", "N1 | 0.51 -0.51 0.51 | -0.12 -0.21 -0.12 | 0.00 0.16", "C1 | 1.33 -1.33 -0.49 | -0.04 -0.06 -0.02 | 0.00 0.01", "C2 | -0.49 -1.33 1.33 | -0.02 -0.06 -0.04 | 0.00 0.01", "C3 | 1.33 0.49 1.33 | 0.10 0.19 0.10 | 0.00 0.47", "C4 | -1.51 -0.54 -1.51 | 0.00 0.02 0.00 | 0.00 0.00", "C5 | -1.51 1.51 0.54 | 0.02 -0.01 0.00 | 0.00 0.00", "C6 | 0.54 1.51 -1.51 | 0.00 -0.01 0.02 | 0.00 0.00", "C7 | 2.19 1.38 0.39 | 0.02 0.05 0.02 | 0.00 0.03", "C8 | 0.39 1.38 2.19 | 0.02 0.05 0.02 | 0.00 0.03"]}, "curves_in_HSE06": {"columns": "x | Q in u½Å | the cell's energy in eV above its own minimum, of As_C–N_C(+2) | of As_C–N_C(+1). Brackets mark a point that the curve leaves out, as one charge's electrons are changing their state there or before it, and a dash one that wasn't obtained.", "points": ["-0.70 | -1.15 | 2.666 | (3.198)", "-0.56 | -0.92 | 1.455 | (2.122)", "-0.40 | -0.66 | 0.640 | (1.428)", "-0.26 | -0.43 | 0.240 | (1.113)", "0.00 | 0.00 | 0.000 | (0.966)", "0.25 | 0.41 | 0.141 | (0.962)", "0.50 | 0.82 | 0.470 | 0.523", "0.75 | 1.24 | 0.905 | 0.131", "1.00 | 1.65 | 1.414 | 0.000", "1.26 | 2.07 | 2.012 | 0.128", "1.56 | 2.57 | 2.831 | 0.582", "1.88 | 3.10 | 3.865 | 1.384", "2.23 | 3.68 | 5.204 | 2.586"]}, "host_crystal": {"primitive_cell_Å": ["0.0000 1.7799 -1.7799", "-1.7799 -1.7799 0.0000", "0.0000 1.7799 1.7799"], "supercell_matrix": [[-3, 0, 3], [-3, 0, -3], [-3, -6, -3]], "nearest_image_Å": 10.7, "means_over_directions_in_r²SCAN": {"optical_permittivity": 5.78, "static_permittivity": 5.78}, "masses_of_one_band_and_valley_in_HSE06": {"electron": {"density_of_states": 0.48, "harmonic_mean": 0.37}, "hole": {"density_of_states": 0.61, "harmonic_mean": 0.33}}}, "notes_on_the_results": {"notes_with_values_in_HSE06_unless_they_name_another_method": ["In the search for starts this pair at +2 lay above its separated parts at every Fermi level, so there it isn't bound, and would last only while they can't move.", "In HSE06, DD-r²SCAN, HISS and r²SCAN the carrier changes its orbital on the defect between the minima. The curves keep to one orbital, so barriers beyond that change are less sure.", "In r²SCAN the range of the electron's barrier includes an extension from a point at which two orbitals seem to mix, which tends to be too high."]}, "run_times": ["HSE06 relaxation and search for lower electronic states in our DFT code, 3 runs (216 atoms): 28 to 32 s each on one H100.", "HSE06 in our DFT code: both charges' relaxations, the points of both curves, and the searches for lower electronic states (216 atoms): 250 s on one H100.", "HSE06 relaxation of the perfect supercell, and band edges in the primitive cell, in our DFT code (216 atoms): 11 s on one H200.", "HSE06 electron–phonon couplings with the band edges in our DFT code (216 atoms): 98 s on one H100.", "DD-r²SCAN in our DFT code: both charges' relaxations, the points of both curves, and the searches for lower electronic states (216 atoms): 371 s on one H100.", "DD-r²SCAN relaxation of the perfect supercell, and band edges in the primitive cell, in our DFT code (216 atoms): 16 s on one H200.", "HISS in our DFT code: both charges' relaxations, the points of both curves, and the searches for lower electronic states (216 atoms): 282 s on one H100.", "HISS relaxation of the perfect supercell, and band edges in the primitive cell, in our DFT code (216 atoms): 32 s on one H200.", "r²SCAN in our DFT code: both charges' relaxations, the points of both curves, and the searches for lower electronic states (216 atoms): 1,231 s on 32 vCPUs (Intel Xeon 6975P-C).", "r²SCAN relaxation of the perfect supercell, and band edges in the primitive cell, in our DFT code (216 atoms): 22 s on 32 vCPUs (AMD EPYC)."]}